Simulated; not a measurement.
{"formula": "LaFe2P2", "space_group": "I4/mmm", "property": "altermagnetism and spin splitting", "method": {"name": "r²SCAN", "program": "dft", "known_error": "Its classing of a given order agreed with a second analysis for all 137 antiferromagnets in our tests, so it is as sure as the calculated order and structure."}, "notes": ["In the calculated order, spins are opposed in half of the Fe–Fe pairs at 2.69 Å and in all at 3.81 Å. The real crystal's pattern can be another.", "The remaining notes are on the crystal's structure and ground state.", "r²SCAN puts the magnetic metals Cr, Fe and Co too low in energy beside many of their compounds, so one that has been made can seem unstable, most of all where that element is among its competing phases.", "In square sheets of Fe in tetrahedra, r²SCAN gives moments that are too large, and often a gap. Real crystals with such sheets are mostly metals, with smaller moments or, as in FeSe and LiFeAs, no magnetic order.", "r²SCAN can give a metal moments that are too large, or that the real one lacks, and can choose the wrong order."], "caution": "The crystal's structure or ground state is in some doubt; see the notes after the results.", "values": {"is_altermagnet": false, "largest_spin_moment_within_a_sphere_μB": 2.34}, "structure": {"cell": {"a": 3.807, "c": 11.661}, "sites": [["La", "2a", 0, 0, 0], ["Fe", "4d", 0, 0.5, 0.25], ["P", "4e", 0, 0, 0.3578]], "relaxed_in": "r²SCAN", "starting_structure": "a calculated one from the Materials Project"}, "ground_state": {"method": "r²SCAN", "program": "dft", "energy_above_hull_meV_per_atom": 7, "magnetic_order": "antiferromagnetic"}, "notes_on_the_results": {"notes": ["It isn't an altermagnet, since a translation takes one spin's atoms to the other's, which makes the two spins' bands the same at every k-point. None of the orders that were searched is one.", "The remaining notes are on the crystal's structure and ground state.", "In its magnetic order, a distortion strains the crystal by up to 1.5%, which is averaged out in the structure that is given."]}}